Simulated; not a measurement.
{"formula": "Cr5Rh6Ga", "space_group": "Immm", "property": "orbital make-up of the electronic states", "method": {"name": "r²SCAN, with Löwdin's projections of the states", "program": "our DFT code", "known_error": "In our tests on 61 crystals, our DFT code and VASP agreed within 0.05 eV on a centre and 1 point on a share nine times in ten, but another choice of orbitals often changes a share by 10 to 60% of itself, and typically moves a centre by 0.1 eV, or by 0.3 for an early metal's d and 0.7 for a metal's p."}, "notes": ["Our DFT code projects the states on free atoms' orbitals, made orthogonal by Löwdin's method, and our own script averages over energy, so counts and shares are approximate.", "A shell's centre is the mean energy of the middle 80% of its filled states, over all its element's atoms, and its marks are the means around their 10% and 90% points. Its count includes its share of the bonds, so a formally empty shell has one too.", "Energies are from the Fermi level, and states are counted down to −12 eV, or −17 for Cr 3d, Ga 4s and Ga 4p. A shell may have gaps between its marks, so its centre is a mean and needn't be a level. Weight in a distant band can pull a mark far out, and the centre too.", "Densities of states are of both spins, and are converged to about 5%, except beside narrow peaks and in dips. Those at the Fermi level are averaged over about 0.1 eV, so beside a steep edge they take in its tail.", "The rest of the states lies in shells that aren't named, such as most elements' outer s, or in no orbital, as between the atoms. Most metals' empty p shells aren't projected on, so their neighbours' counts and shares take in part of that weight.", "The remaining notes are on the crystal's structure and ground state.", "r²SCAN puts the magnetic metals Cr, Fe and Co too low in energy beside many of their compounds, so one that has been made can seem unstable, most of all where that element is among its competing phases.", "r²SCAN can give a metal moments that are too large, or that the real one lacks, and can choose the wrong order.", "r²SCAN's large moments on Cr made several metals' volumes over 5% too large in our tests."], "values": {"filled_shells": {"Cr 3d": {"electrons_per_atom": 4.9, "centre_eV": -1.97, "lower_mark_eV": -4.3, "upper_mark_eV": -0.4}, "Rh 4d": {"electrons_per_atom": 8.3, "centre_eV": -2.79, "lower_mark_eV": -4.7, "upper_mark_eV": -0.8}, "Ga 4s": {"electrons_per_atom": 1.2, "centre_eV": -7.12, "lower_mark_eV": -8.8, "upper_mark_eV": -1.1}, "Ga 4p": {"electrons_per_atom": 2.3, "centre_eV": -3.73, "lower_mark_eV": -5.8, "upper_mark_eV": -0.7}}, "states_at_the_fermi_level_per_eV_per_atom": 0.77, "mean_states_per_eV_per_atom_in_ranges_from_the_fermi_level": {"−1.5 to 0 eV": 1.34, "−0.3 to 0 eV": 0.95, "0 to 0.3 eV": 0.77, "0 to 1.5 eV": 0.56}, "shares_at_the_fermi_level_percent": {"Cr 3d": 43, "Rh 4d": 39, "Ga 4p": 3, "Ga 4s": 1, "the rest": 14}, "states_at_the_fermi_level_per_eV_per_atom_of_its_element": {"Cr 3d": 0.79, "Rh 4d": 0.6, "Ga 4s": 0.074, "Ga 4p": 0.29}}, "structure": {"cell": {"a": 3.92, "b": 7.09, "c": 11.748}, "sites": [["Cr", "2a", 0, 0, 0], ["Cr", "4i", 0, 0, 0.3224], ["Cr", "4j", 0.5, 0, 0.1588], ["Rh", "4h", 0, 0.2338, 0.5], ["Rh", "8l", 0, 0.2574, 0.1664], ["Ga", "2d", 0.5, 0, 0.5]], "relaxed_in": "r²SCAN", "starting_structure": "a calculated one from the Alexandria database"}, "ground_state": {"method": "r²SCAN", "program": "our DFT code", "energy_above_hull_meV_per_atom": 21, "magnetic_order": "antiferromagnetic"}, "notes_on_the_results": {"notes": ["Within 1.5 eV of the Fermi level the density of states, per eV and atom and averaged over about 0.1 eV, is highest (1.70) at −0.75 eV. Within 1.5 eV of the Fermi level it is lowest (0.15) at the upper end of that range."]}, "run_times": {"this_property": ["Our DFT code, r²SCAN single point with density of states (24 atoms, 135 k-points, 1,020-point k-mesh for the density of states, spin-polarised): 2.5 min on 16 vCPUs (AMD EPYC)."]}}